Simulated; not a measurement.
{"formula": "Sr2AlNbO6", "space_group": "Fm-3m", "property": "the electronic and static permittivities, Born charges and optical vibrations at Γ", "method": {"name": "the dielectric response, starting from the crystal as relaxed in HSE06+D3", "program": "our DFT code", "run_in": "HSE06+D3", "as_run": ["Our DFT code calculated the response to a field and the vibrations at Γ by perturbation theory in HSE06+D3, for the relaxed crystal."], "by_quantity": ["birefringence: HSE06+D3, of the electrons alone, at long wavelengths; in size", "refractive index: HSE06+D3, of the electrons alone, at long wavelengths"], "in_general": "Perturbation theory gives the electronic permittivity and, except in most magnets, the Born charges. Where it can't take the ground state's functional, another stands in. Harmonic vibrations give the ions' part. Against measurements, r²SCAN's electronic permittivity was typically 5% off (HSE06's 2%), at worst 31% high or 66% low, and the top frequency 3%. Across 120 crystals, r²SCAN's static permittivity was typically 4% off below 20, and 21% above. Our DFT code gives the electrons' response and force constants. A repeat uses VASP. Our own scripts take slopes where runs give only forces or Berry phases, impose symmetry and sum rules, find the modes, and apply Gonze and Lee's formulas."}, "notes": ["Our DFT code calculated the response to a field and the vibrations at Γ by perturbation theory in HSE06+D3, for the relaxed crystal."], "structure": {"cell": {"a": 7.705}, "sites": [["Sr", "8c", 0.25, 0.25, 0.25], ["Al", "4a", 0, 0, 0], ["Nb", "4b", 0.5, 0.5, 0.5], ["O", "24e", 0.2457, 0, 0]], "relaxed_in": "HSE06+D3", "starting_structure": "a calculated one from the Materials Cloud three-dimensional crystals database, as copied in the data set Massive Atomic Diversity"}, "values": {"electronic_permittivity": 4.03, "static_permittivity": 23.6, "refractive_index": 2.008, "birefringence": 0, "lowest_optical_vibration_at_Γ_in_cm⁻¹": 38, "highest_vibration_at_Γ_without_the_longitudinal_shift_in_cm⁻¹": 893, "highest_vibration_at_Γ_with_the_longitudinal_shift_in_cm⁻¹": 893}, "notes_on_the_results": {"notes": ["Electronic permittivity ε∞, with the ions held: 4.03. Well below the gap and above the vibrations, the mean gives a refractive index of 2.008.", "Born charges in e, as means over directions: Sr +2.56, Al +4.01, Nb +6.26, O −2.56 (principal values −3.86, −1.92 and −1.92).", "Static permittivity, with the ions free and the cell held: 23.6. Of the 19.6 that the ions add to the mean, 8.96 comes from the vibration at 316 cm⁻¹ (kinetic energy 49% O and 45% Nb) and 8.88 from that at 159 cm⁻¹ (54% Sr, 29% O and 13% Nb). The polar vibrations' mean frequency, weighted by what each adds and taken over inverse squares, is 209 cm⁻¹.", "Optical vibrations at Γ, without the longitudinal shift, in cm⁻¹: 38 (×3), 147 (×3), 159* (×3), 291 (×3), 316* (×3), 461* (×3), 476 (×3), 583 (×2), 666* (×3), 893. Those marked * are infrared-active. The lowest one's kinetic energy is 100% O, and the highest one's 100% O. With the field that a long polar wave brings, the polar vibrations reach 822 cm⁻¹ at most, so the highest frequency is still the 893 of one that isn't polar."]}, "run_times": {"this_calculation": ["Our DFT code, HSE06+D3 DFPT Γ-point phonons with their ground state (10 atoms, 5×5×5 k-mesh): 3.0 min on 16 vCPUs (AMD EPYC).", "Our DFT code, HSE06 single point (10 atoms, 3×3×3 k-mesh): 6 s on 16 vCPUs (AMD EPYC).", "Our DFT code, HSE06 DFPT permittivity and Born charges with their ground state (10 atoms, 3×3×3 k-mesh, 4×4×4 k-mesh for the field's response in a reduced basis, 8×8×8 k-mesh for the sum of the electric susceptibility, 3×3×3 k-mesh for the exact exchange in that response): 2.5 min on 16 vCPUs (AMD EPYC).", "Together these used 91 vCPU-minutes."]}}